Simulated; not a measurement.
{"formula": "TlRe3Se4Cl2", "space_group": "P-1", "property": "point defect", "of": {"defect": "Se vacancy", "site": ["Se", "2i", 0.4557, 0.8555, 0.8978]}, "method": {"name": "DD-RSH-CAM supercell at one k-point, with the atoms held where r²SCAN+rVV10 left them after a search in PBEsol, and corrected for its size", "program": "VASP 6.6.1, with our DFT code for the band gap and the permittivities, and pydefect 0.10.1 for the correction", "known_error": "Seven anion vacancies' levels were 0.2 eV from measured ones on average."}, "notes": ["Charges from +2 to −2 were calculated, in a supercell of 60 atoms whose images lie 11.7 Å apart. There, at one mean-value k-point, away from Γ, VASP relaxed twelve defect structures with PBEsol, and then, with r²SCAN+rVV10, the best at each charge that the defect held. A relaxation stops, often at its first step in the second functional, once it is predicted to gain under 4 meV more in the first or 8 meV in the second, and that gain is counted. One that runs out of steps may have up to 50 meV left. The size correction (after Kumagai and Oba) uses a static permittivity of 10.9 to 14.0 by axis. Of three sites it is on the one that is lowest at a charge of 0, by 0.21 and 0.65 eV in PBEsol. Its other charges were started only there, and on another site its levels may differ. Of the four sites that Se has, only three were calculated.", "The remaining notes are on the crystal's structure and ground state.", "The gap in r²SCAN+rVV10 is typically 20 to 30% too narrow, by our tests."], "caution": "Some of these results are doubtful; see the notes after them.", "structure": {"cell": {"a": 6.592, "b": 8.764, "c": 8.842, "alpha": 84.94, "beta": 82.5, "gamma": 68.87}, "sites": [["Tl", "2i", 0.2012, 0.1311, 0.4672], ["Re", "2i", 0.2757, 0.4204, 0.0244], ["Re", "2i", 0.3221, 0.6839, 0.1047], ["Re", "2i", 0.4068, 0.6032, 0.8158], ["Se", "2i", 0.0209, 0.7152, 0.942], ["Se", "2i", 0.2002, 0.4967, 0.3006], ["Se", "2i", 0.3628, 0.3423, 0.7505], ["Se", "2i", 0.4557, 0.8555, 0.8978], ["Cl", "2i", 0.0848, 0.9218, 0.2414], ["Cl", "2i", 0.2872, 0.7412, 0.5758]], "relaxed_in": "r²SCAN+rVV10", "starting_structure": "a calculated one from the Materials Project"}, "values": {"host_band_gap_eV": 2.43, "stable_charges": [2, 1, 0], "transition_levels": [{"charges": "+2/+1", "above_valence_band_eV": 0.1, "below_conduction_band_eV": 2.33}, {"charges": "+1/0", "above_valence_band_eV": 0.69, "below_conduction_band_eV": 1.74}]}, "ground_state": {"method": "r²SCAN+rVV10", "program": "our DFT code", "energy_above_hull_meV_per_atom": 0, "magnetic_order": "none"}, "notes_on_the_results": {"notes": ["VASP then ran DD-RSH-CAM on three of the defect's structures and on the perfect cell, with the atoms held. Those are the states that were stable in r²SCAN or might become so, and the hybrid hasn't tested any other charge. The valence-band top is the perfect cell's highest level, moved by r²SCAN's step from its k-point to the true top, and the gap of 2.4 eV is DD-RSH-CAM's by our DFT code. These values leave out spin–orbit coupling, which narrows the ground state's gap by 0.09 eV. DD-RSH-CAM's share of exact exchange falls from 100% at short range to 14% at long range, which is the inverse of the crystal's electronic permittivity, and is half way between at 0.4 Å. Where a band edge is made of d levels whose shell isn't full, DD-RSH-CAM's gap can be far too wide: by 1 to 3 eV in the monoxides from MnO to NiO (Liu et al., 2020, J. Phys.: Condens. Matter 32, 015502). In our tests it is 0.7 eV too wide in TiO₂, whose shell is empty, and in LiCoO₂, whose cobalt has no moment, it is 6.5 eV where HSE06 gives 4.2.", "As the Fermi level rises through the gap, the defect's charge goes from +2 to +1, then 0. (+2/+1) lies 0.10 eV above the valence-band top and 2.33 eV below the conduction-band bottom. (+1/0) lies 0.69 eV above the valence-band top and 1.74 eV below the conduction-band bottom. No negative state was found to be stable in the gap.", "Counting from the valence-band top, the study from r²SCAN+rVV10's energies, in HSE06's gap of 2.2 eV, has (+1/0) at 0.42 eV. That puts (+1/0) 1.77 eV below HSE06's conduction-band bottom.", "At a charge of 0, its 3 nearest Re (at first 2.53 Å away) move by under 0.05 Å on average. At a charge of +1, with one unpaired electron and 54% of the atoms' spin on three Re, its 3 nearest Re (at first 2.53 Å away) move about 0.05 Å outwards. At a charge of +2, its 3 nearest Re (at first 2.53 Å away) move about 0.1 Å outwards.", "That near the valence-band top, and at so high a charge, (+2/+1) may not lie in the gap at all, given the error of the correction for the cell's size."]}, "run_times": {"this_property": ["Our DFT code, r²SCAN DFPT permittivity and Born charges with their ground state (20 atoms, 36 k-points, further k-points of its own for the field's response): 64 s on 16 vCPUs (AMD EPYC).", "Our DFT code, RPA@r²SCAN dielectric matrix at one q-point with its ground state (20 atoms, 2 k-points, 1,969 empty bands, 150 eV screening cutoff): 81 s on 16 vCPUs (AMD EPYC).", "Our DFT code, DD-RSH-CAM single point (20 atoms, 24 k-points): 3.3 min on 32 vCPUs (AMD EPYC).", "Our DFT code, DD-RSH-CAM's screened stand-in single point with band energies (20 atoms, 24 k-points, bands at 5 k-points): 5.0 min on 32 vCPUs (AMD EPYC).", "Our DFT code, r²SCAN single point (20 atoms, 24 k-points): 24 s on 4 vCPUs (AMD EPYC).", "Our DFT code, r²SCAN single point (20 atoms, 90 k-points): 25 s on 16 vCPUs (AMD EPYC).", "Our DFT code, r²SCAN single point with band energies, 3 runs (20 atoms, 24 k-points): from 10 s (bands at 15 k-points) to 29 s (bands at 118 k-points) on 16 vCPUs, summing to 65 s.", "Our DFT code, r²SCAN single point with band energies (20 atoms, 48 k-points, bands at 4 k-points): 46 s on 4 vCPUs (Intel Xeon 6975P-C).", "Our DFT code, HSE06 single point with band energies (20 atoms, 24 k-points, bands at 5 k-points): 5.7 min on 32 vCPUs (AMD EPYC).", "Our DFT code, r²SCAN DFPT Γ-point phonons, permittivity and Born charges with their ground state (20 atoms, 36 k-points, further k-points of its own for the field's response): 8 s on one H100 GPU.", "pydefect, finite-size charge corrections, 12 runs: 2 to 3 s each on 4 vCPUs (AMD EPYC), summing to 27 s.", "Its runs, timed or not, include those on the perfect crystal, and the semilocal search for the defect's structures."]}}